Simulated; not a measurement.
{"formula": "C23H28NO3P", "space_group": "P1", "property": "band gap", "method": {"name": "HSE06, without phonons or spin–orbit coupling, but for the values that name the coupling", "program": "dft", "known_error": "In our tests on crystals of molecules or rare-gas atoms, HSE06's gap was 2 to 4.6 eV narrower than our G₀W₀'s and 3.8 narrower than one measured band gap, though 0.3 above one edge of absorption."}, "notes": ["Coordinates of k are in the reciprocal axes of the conventional cell."], "values": {"band_gap_eV": 4.38, "gap_type": "indirect", "valence_top_at": "zone-boundary point k = (0, 0.5, −0.5)", "conduction_bottom_at": "zone-boundary point k = (0.5, −0.5, 0)", "least_direct_gap_eV": 4.46, "least_direct_gap_at": "zone-boundary point k = (0.5, 0, 0)", "band_gap_with_spin_orbit_eV": 4.38}, "structure": {"cell": {"a": 5.722, "b": 9.587, "c": 9.875, "alpha": 109.5, "beta": 93.95, "gamma": 97.87}, "sites": [["C", "1a", 0, 0, 0], ["C", "1a", 0.003, 0.9202, 0.1078], ["C", "1a", 0.1365, 0.0707, 0.6631], ["C", "1a", 0.1702, 0.7555, 0.2118], ["C", "1a", 0.1764, 0.833, 0.1154], ["C", "1a", 0.2465, 0.3054, 0.6183], ["C", "1a", 0.3497, 0.186, 0.6622], ["C", "1a", 0.3542, 0.1821, 0.1035], ["C", "1a", 0.4165, 0.5231, 0.392], ["C", "1a", 0.4505, 0.2835, 0.2114], ["C", "1a", 0.4847, 0.2536, 0.8166], ["C", "1a", 0.5072, 0.1102, 0.5503], ["C", "1a", 0.5027, 0.6423, 0.5188], ["C", "1a", 0.5485, 0.4078, 0.337], ["C", "1a", 0.5994, 0.5351, 0.9035], ["C", "1a", 0.6903, 0.3854, 0.8485], ["C", "1a", 0.7236, 0.6497, 0.5918], ["C", "1a", 0.772, 0.4171, 0.4107], ["C", "1a", 0.8166, 0.8491, 0.2926], ["C", "1a", 0.8245, 0.929, 0.1981], ["C", "1a", 0.8583, 0.5376, 0.5369], ["C", "1a", 0.8859, 0.3858, 0.9624], ["C", "1a", 0.9896, 0.7622, 0.3], ["H", "1a", 0.0127, 0.1239, 0.7353], ["H", "1a", 0.0431, 0.0147, 0.5541], ["H", "1a", 0.1346, 0.2519, 0.5143], ["H", "1a", 0.1385, 0.3648, 0.6982], ["H", "1a", 0.2436, 0.5152, 0.3351], ["H", "1a", 0.3065, 0.6886, 0.217], ["H", "1a", 0.3157, 0.8251, 0.0453], ["H", "1a", 0.387, 0.3871, 0.6051], ["H", "1a", 0.3575, 0.29, 0.8939], ["H", "1a", 0.405, 0.065, 0.4426], ["H", "1a", 0.3971, 0.729, 0.5622], ["H", "1a", 0.4633, 0.5483, 0.8282], ["H", "1a", 0.5271, 0.547, 1.0059], ["H", "1a", 0.5728, 0.0179, 0.5734], ["H", "1a", 0.6599, 0.1902, 0.5466], ["H", "1a", 0.7458, 0.6284, 0.925], ["H", "1a", 0.6753, 0.8546, 0.361], ["H", "1a", 0.6899, 0.9974, 0.1931], ["H", "1a", 0.7671, 0.3769, 0.7479], ["H", "1a", 0.7879, 0.7421, 0.6916], ["H", "1a", 0.8157, 0.3969, 0.0652], ["H", "1a", 0.8752, 0.3287, 0.3678], ["H", "1a", 0.8893, 0.0871, 0.0305], ["H", "1a", 0.9641, 0.2841, 0.9306], ["H", "1a", 0.9228, 0.9224, 0.8928], ["H", "1a", 1.0262, 0.4821, 0.9817], ["H", "1a", 0.9827, 0.701, 0.3746], ["H", "1a", 1.0317, 0.5447, 0.5928], ["P", "1a", 0.3894, 0.9926, 0.8469], ["O", "1a", 0.2052, 0.95, 0.7072], ["O", "1a", 0.4937, 0.8634, 0.8527], ["O", "1a", 0.5766, 0.1291, 0.8475], ["N", "1a", 0.2384, 0.0719, 0.9856]], "relaxed_in": "r²SCAN+rVV10", "starting_structure": "a measured one from the Crystallography Open Database"}, "ground_state": {"method": "r²SCAN+rVV10", "program": "dft", "energy_above_hull_meV_per_atom": 180, "band_gap_eV": 3.57, "magnetic_order": "none"}, "notes_on_the_results": {"notes": ["Spin–orbit coupling doesn't change the gap in r²SCAN on this structure, and so is taken not to change HSE06's."]}, "run_times": {"this_property": ["HSE06 single point with band energies (56 atoms, 12 k-points, bands at 4 k-points): 40 s on 16 vCPUs (AMD EPYC).", "r²SCAN single point, 2 runs (56 atoms): 11 s (24 k-points) and 30 s (96 k-points) on 16 vCPUs (AMD EPYC).", "r²SCAN single point with band energies, 3 runs (56 atoms, 24 k-points): from 15 s (bands at 15 k-points) to 36 s (bands at 84 k-points) on 16 vCPUs (AMD EPYC), summing to 77 s.", "r²SCAN+SOC single point with band energies (56 atoms, 24 k-points, with a search for the band edges over many further k-points): 1.8 min on 16 vCPUs (AMD EPYC).", "Together these used 71 vCPU-minutes.", "Of these, the runs added for a study of the band edges with spin–orbit coupling (methods run: r²SCAN, r²SCAN+SOC) used 60 vCPU-minutes.", "A calculation may also rest on runs that weren't added for it."]}}